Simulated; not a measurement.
{"formula": "ZnPuF6", "space_group": "Fm-3m", "property": "refractive index and optical absorption", "method": {"name": "r²SCAN by independent particles, moved to HSE06's gap, without excitons, local fields, phonons or spin–orbit coupling", "program": "dft", "known_error": "We have no test on magnets, and in our tests on 54 other crystals with direct gaps over 1.2 eV, it missed the refractive index measured below the gap by 3% on average."}, "notes": ["Spin–orbit coupling, which is left out, splits a partly filled f shell, and may change the gap and this spectrum markedly.", "The onsets share the error of HSE06's gap. We have no test on such magnets, and in our tests on four magnetic dioxides of actinides HSE06 missed the measured gap by 0.3 eV on average.", "The remaining notes are on the crystal's structure and ground state.", "A partly filled 5f shell has several states in r²SCAN, and a calculation can end in one that is up to 0.1 eV per atom above the lowest, with another gap and another ranking of the magnetic orders.", "r²SCAN puts the filled 5f levels of plutonium too high and the empty ones too low, so the real gap may be much wider than r²SCAN's, as it was by 1.5 to 2 eV in our tests of three dioxides.", "r²SCAN can choose the wrong magnetic order, or give one to a crystal that really has none."], "caution": "Some of these results are doubtful; see the notes after them.", "structure": {"cell": {"a": 8.323}, "sites": [["Zn", "4a", 0, 0, 0], ["Pu", "4b", 0.5, 0.5, 0.5], ["F", "24e", 0.2416, 0, 0]], "relaxed_in": "r²SCAN", "starting_structure": "a calculated one from the Open Quantum Materials Database"}, "values": {"refractive_index_at_long_wavelengths": 1.46, "electronic_permittivity": 2.13, "refractive_index_at_589_nm": 1.47, "abbe_number": 55, "onset_of_direct_absorption_at_1_per_μm_eV": 4.64, "onset_above_band_gap_eV": 0.69, "onset_of_direct_absorption_at_10_per_μm_eV": 6.38, "direct_absorption_at_589_nm_per_μm": 0, "efficiency_of_an_ideal_solar_cell_0.5_μm_thick_by_direct_absorption_percent": 0.0}, "ground_state": {"method": "r²SCAN", "program": "dft", "energy_above_hull_meV_per_atom": 90, "magnetic_order": "antiferromagnetic"}, "notes_on_the_results": {"notes": ["Every transition is moved up by 2.88 eV, which makes the least direct gap 3.95 eV, as in HSE06. That is also its band gap.", "The transition across r²SCAN's least direct gap is forbidden or nearly so: its Kane energy 2|p|²/m is under 0.01 eV. No transition at that point up to 3.0 eV higher has a mean Kane energy of 1 eV.", "Direct absorption that is under 1 per μm, but can still matter in a thick piece, begins at the least direct gap of 3.95 eV.", "Some polarisation reaches 1 per μm at 4.39 eV, but from 4.88 to 6.22 eV none does, and only at 6.25 eV do they all. In between, the strongest absorption falls back to 0.00 per μm, at 5.41 eV.", "Up to 11 eV, the mean ε₂, smoothed by 0.1 eV, has 5 peaks, of which the lowest in energy and the most prominent are 1.3 at 6.6 eV, 1.2 at 8.4 eV, 1.8 at 9.7 eV and 1.9 at 10.2 eV.", "The shift exceeds the gap that it corrects, so the strength of the absorption near the edge is uncertain. Where that absorption is strong, the index is uncertain too, even at long wavelengths. In a magnet one shift for all transitions is crude, and those within an ion's own shell, which colour many such crystals, are missing. Its magnetic order, with its orbitals, has less symmetry than the given structure, and so adds to any difference between polarisations. Domains, or warmth, would average that part out. With Pu, spin–orbit coupling could lower the edge by anything from almost nothing to about 1.2 eV, and no value from this spectrum is corrected for that. If p, d or f levels of Pu form a band edge, spin–orbit coupling mixes them, which can brighten a weak or forbidden transition, though not one that parity forbids, and can shrink the spread between polarisations. r²SCAN misplaces the f levels of Pu, so the transitions from or to them are unreliable.", "The order of its spins splits polarisations that the given structure makes alike, so the spread of the onsets is unsure, and the birefringence may owe something to that order.", "A weaker band lies below the main absorption, and the onset at 1 per μm may be either's.", "The remaining notes are on the crystal's structure and ground state.", "The ground state's moments on plutonium are the spins alone, without the orbital moments that spin–orbit coupling brings. The real moments on plutonium, and their order, may be quite different, or they may vanish.", "In its magnetic order, a distortion strains the crystal by up to 1.0%, which is averaged out in the structure that is given."]}, "run_times": {"this_property": ["HSE06 single point with band energies, 2 runs (16 atoms, 36 k-points, bands at 3 k-points, spin-polarised): 3.1 to 4.5 min each on 16 vCPUs (Intel Xeon).", "PBEsol+U single point, 2 runs (16 atoms, 16 k-points, spin-polarised): 8 to 16 s each on 4 vCPUs (Intel Xeon).", "PBEsol+U search for the lowest filling of the orbitals (16 atoms, 16 k-points, spin-polarised, light settings): 31 s on 4 vCPUs (Intel Xeon).", "r²SCAN single point with independent-particle optics, 2 runs (16 atoms, 256 k-points, spin-polarised): 54 s (1 k-point for the optics, 47 empty bands) and 11 min (82 empty bands, k·p interpolation between the k-points) on 16 vCPUs (Intel Xeon).", "Together these used 5.3 vCPU-hours."]}}